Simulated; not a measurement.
{"formula": "La2ScHfP4", "space_group": "P2/m", "property": "optical response and colour of a metal", "method": {"name": "r²SCAN", "program": "dft", "known_error": "In our tests on 21 metals, its reflectance near 633 nm missed the measured one by 4 percentage points in the median, but by 19 to 28 in copper, TiN and AuAl₂, and in an earlier test by 38 in VN."}, "notes": ["The spectrum is that of independent particles, without local fields or spin–orbit coupling. The free electrons' damping isn't calculated, but taken as 0.1 eV. The transitions between bands are smeared by 0.1 eV, and their lifetimes, which would smooth peaks and dips, are left out.", "A reflectance is a flat surface's at normal incidence, and the colour is that of its mirror reflection in daylight. They and ε are means over polarisations. The film is free-standing and has that mean ε, and the sunlight is AM1.5G. The sphere is far smaller than the wavelength, and a value for a range is a mean over photon energy.", "r²SCAN misplaces the f levels of La, so the transitions from or to them are unreliable.", "The lowest plasmon is taken as the first energy at which ε₁ rises through zero with an ε₂ under 2, or under 5 if that zero is sharp. The strongest peak of energy loss can lie far higher."], "structure": {"cell": {"a": 6.887, "b": 3.973, "c": 6.972, "beta": 109.18}, "sites": [["La", "1a", 0, 0, 0], ["La", "1e", 0.5, 0.5, 0], ["Sc", "1f", 0, 0.5, 0.5], ["Hf", "1g", 0.5, 0, 0.5], ["P", "2m", 0.2427, 0, 0.7173], ["P", "2n", 0.2643, 0.5, 0.2837]], "relaxed_in": "r²SCAN", "starting_structure": "a calculated one from the Alexandria database"}, "values": {"unscreened_plasma_energy_of_free_electrons_eV": 3.83, "least_unscreened_plasma_energy_over_polarisations_eV": 3.75, "polarisation_of_plasmon_and_onset": "none, as they are those of the mean ε", "lowest_plasmon_eV": 0.98, "interband_onset_eV": null, "width_of_clear_window_above_plasmon_eV": 0.12, "reflectance_percent": {"450 nm": 39, "550 nm": 38, "633 nm": 36, "650 nm": 36}, "permittivity_at_633_nm": {"ε1": 11, "ε2": 9.1}, "interband_ε2": {"0.5 eV": 2.5, "0.75 eV": 0.64, "1 eV": 0.42, "1.25 eV": 4.4, "1.5 eV": 6.8, "2 eV": 9.2, "3 eV": 10, "5 eV": 9.0}, "colour_CIELAB": {"L*": 68, "a*": -1, "b*": -1, "C*": 2}, "sunlight_absorbed_by_an_opaque_piece_percent": 61, "daylight_through_a_10_nm_film_percent": 37, "width_of_hyperbolic_range_eV": 0.0, "absorption_of_a_small_sphere_in_water_um2_per_um3": {"400 to 700 nm": 11, "700 to 1350 nm": 6.7}, "mean_interband_ε2_from_800_to_2500_nm": 2.7}, "ground_state": {"method": "r²SCAN", "program": "dft", "energy_above_hull_meV_per_atom": 39, "magnetic_order": "none"}, "notes_on_the_results": {"notes": ["The free electrons' plasma energy is 3.83 eV (3.9 along b, 3.9 perpendicular to the ab plane and 3.7 along a). With the transitions between bands, the lowest plasmon lies at 0.98 eV, where the mean ε₁ rises through zero and ε₂, with the free electrons' part, is 1.9.", "Up to 8 eV, the mean ε₂ of the transitions between bands has a local peak of 12 at 2.6 eV. It is already over 1 at 0.3 eV, the lowest energy that is looked at, so no onset is given. But it falls under 1 higher up. Counting only energies below 5 eV, it stays there longest from 0.67 eV, and that stretch ends at 1.10 eV. It stays under 1 from the plasmon up to 1.10 eV, which is a clear window of 0.12 eV.", "At 633 nm, depending on the polarisation, the reflectance runs from 35 to 37%, a contrast of 2 points.", "Between 0.5 and 5 eV, a small sphere of it in water absorbs with its most prominent peak at 0.91 eV, where its cross-section for each volume is 39 μm² per μm³ and ε is −3.3 + 2.2i for the polarisation that absorbs most. By 5 eV that cross-section has risen further, to 48. The sphere's plasmon needs ε₁ near −3.5 and a small ε₂.", "From 5.31 eV to 6.12 eV, ε₁ is negative for one polarisation and positive for another, and that is the widest of several such stretches. But to count as hyperbolic it has to be larger in size than ε₂ in both, and no such range is 0.05 eV wide. Within that stretch it comes nearest at 5.86 eV, where ε is −1.1 + 7.8i along b and 1.3 + 9.0i perpendicular to the ab plane."]}, "run_times": {"this_property": ["r²SCAN single point with independent-particle optics (8 atoms, 336 k-points, 168-point k-mesh for the optics, 127 bands, k·p interpolation between the k-points): 2.3 min on 4 vCPUs (AMD EPYC)."]}}